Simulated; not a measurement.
{"formula": "Y2BiWO8", "space_group": "Cmmm", "property": "lattice thermal conductivity", "of": {"temperature_K": 300}, "method": {"name": "harmonic phonons by finite displacements in r²SCAN", "program": "Our DFT code for the forces and phonopy 4.13 for the interpolation, with our own scripts for the force constants and sums", "known_error": "In our tests of r²SCAN, 11 of 136 crystals with a measured structure had an imaginary mode, and in 7 crystals whose lowest mode was at 20i to 73i cm⁻¹, VASP's lay within 9 cm⁻¹ of it."}, "notes": ["The electrons are smeared by 0.15 eV, which weakens any anomaly that comes from the Fermi surface.", "In a metal an imaginary mode can depend on the functional: in our test on a compound without moments, one of about 70i cm⁻¹ in r²SCAN was a real 75 in PBEsol.", "The k-points can move a metal's low modes far: in our tests a denser mesh raised one by half in one metal, and made a large imaginary one real in another.", "Wavevectors q are in the reciprocal axes of the conventional cell.", "The vibrations are calculated without spin–orbit coupling, which can shift them with such heavy atoms."], "caution": "Some of these results are doubtful; see the notes after them.", "values": {"conductivity_W_per_m_K": null}, "structure": {"cell": {"a": 6.952, "b": 7.158, "c": 6.751}, "sites": [["Y", "4k", 0, 0, 0.2575], ["Bi", "2b", 0.5, 0, 0], ["W", "2c", 0.5, 0, 0.5], ["O", "4g", 0.1944, 0, 0], ["O", "4h", 0.2252, 0, 0.5], ["O", "8n", 0, 0.3185, 0.2854]], "relaxed_in": "r²SCAN", "starting_structure": "a calculated one from the Alexandria database"}, "ground_state": {"method": "r²SCAN", "program": "our DFT code", "energy_above_hull_meV_per_atom": 131, "magnetic_order": "none"}, "notes_on_the_results": {"notes": ["No conductivity was calculated, since the Boltzmann equation needs every phonon to be real.", "The imaginary modes weren't calculated again with more k-points, although too few can make one where the bands are steep.", "There are imaginary modes at 6 of the 6 wavevectors that were calculated. The lowest calculated mode is 472i cm⁻¹ at q = (1/2, 1/2, 1/2). It has 95% of its kinetic energy on O. O moves furthest. So the crystal, as calculated, would distort at 0 K.", "The remaining notes are on the crystal's structure and ground state.", "The ground state's Fermi level lies about 0.9 eV below a gap of about 1.2 eV, with 1 hole between them for every 12 atoms."]}, "run_times": {"this_property": ["Our DFT code, r²SCAN single point (12 atoms, 480 k-points): 45 s on 4 vCPUs (Intel Xeon).", "Our DFT code, r²SCAN single point, 54 runs: from 21 s (12 atoms, 480 k-points) to 1.9 min (24 atoms, 240 k-points) on 16 vCPUs, summing to 56 min.", "phonopy, phonon spectrum and thermal properties from given force constants (12 atoms): 2 s on 4 vCPUs (AMD EPYC).", "phonopy, phonon density of states from given force constants (12 atoms): 1 s on 4 vCPUs (AMD EPYC).", "Together these used 15 vCPU-hours."]}}